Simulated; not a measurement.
{"formula": "NiCoMnTe3", "space_group": "P2_1/m", "property": "magnetic ground state among collinear orders", "method": {"name": "r²SCAN+rVV10", "program": "dft", "known_error": "On metals of V to Ni other than oxides and halides in our tests, it told rightly whether a magnet has a net moment or is an antiferromagnet in 82 of 96, made strong magnets' net moments 14% too large on average, and gave moments to 13 of 22 that have no magnetic order. Its competing phases and elements may have used any of our builds. Put on one zero, their energies agreed within 0.13 meV per atom in nine of ten, but about one magnetic run in fifty ended in another state."}, "notes": ["The moments are spins alone, and a site's is that within a sphere whose radius is about 0.4 of its atom's shortest bond.", "A label such as Te1 counts that element's sites, in the structure's order.", "The values with spin–orbit coupling rest on a further run, with no atom moved and the spins started along c. All the others leave it out.", "Plain r²SCAN's moments in the antiferromagnetic metals that we tested were about right where the measured ones are large, but 1 to 2 μB too high where those are about 2 μB or less. Plain r²SCAN also gives moments, small or large, to many metals that have no magnetic order.", "r²SCAN puts the magnetic metals Cr, Fe and Co too low in energy beside many of their compounds, so this crystal's energy above the hull may be too high."], "caution": "Some of these results are doubtful; see the notes after them.", "values": {"magnetic_order": "antiferromagnetic", "kind_of_order_is_decided_in_this_method": false, "net_moment_μB_per_formula_unit": 0.0, "site_moments_μB": {"Ni": [0.45, -0.45], "Co": [1.8, -1.8], "Mn": [3.82, -3.82], "Te1": [0.07, -0.07], "Te2": [0.09, -0.09], "Te3": [0.1, -0.1]}, "with_spin_orbit": {"sizes_of_spin_moments_μB": {"Ni": 0.45, "Co": 1.81, "Mn": 3.83}}, "without_it_on_the_same_k_points": {"sizes_of_spin_moments_μB": {"Ni": 0.46, "Co": 1.81, "Mn": 3.82}}, "list_of_orders": [{"order": "the ground state's order (spins opposed in none of the Co–Co pairs at 2.71 Å, all of the Co–Mn pairs at 2.84 Å, none of the Mn–Mn pairs at 4.81 Å and none of the Co–Mn pairs at 6.73 Å)", "energy_meV_per_magnetic_atom": -52}, {"order": "Co opposed to Mn (spins opposed in none of the Co–Co pairs at 2.71 Å, all of the Co–Mn pairs at 2.84 Å, none of the Mn–Mn pairs at 4.81 Å and all of the Co–Mn pairs at 6.73 Å)", "energy_meV_per_magnetic_atom": -45}, {"order": "spins opposed in all of the Co–Co pairs at 2.71 Å, all of the Co–Mn pairs at 2.84 Å, none of the Mn–Mn pairs at 4.81 Å and all of the Co–Mn pairs at 6.73 Å", "energy_meV_per_magnetic_atom": -24}, {"order": "parallel spins on Co and Mn with Ni opposed", "energy_meV_per_magnetic_atom": 0}]}, "structure": {"cell": {"a": 7.383, "b": 3.795, "c": 10.022, "beta": 106.11}, "sites": [["Ni", "2e", 0.0391, 0.25, 0.426], ["Co", "2e", 0.5915, 0.25, 0.0841], ["Mn", "2e", 0.2035, 0.25, 0.7013], ["Te", "2e", 0.5742, 0.25, 0.828], ["Te", "2e", 0.7346, 0.25, 0.5027], ["Te", "2e", 0.9489, 0.25, 0.1651]], "relaxed_in": "r²SCAN+rVV10", "starting_structure": "a calculated one from the Open Quantum Materials Database"}, "ground_state": {"method": "r²SCAN+rVV10", "program": "dft", "energy_above_hull_meV_per_atom": 78}, "notes_on_the_results": {"notes": ["By their coarse meshes of k-points, the list's energies can be several meV off.", "The magnetic order is undecided, since the lowest states are too close to rank with confidence. One of them has a net moment of 1.1 μB per formula unit, and the values are for another. Spins are parallel out to 2.65 Å, and opposed in all of the Co–Mn pairs at 2.95 Å and in none of the Co–Co pairs at 3.79 Å.", "This is the lowest state found from 49 collinear starts. The list's distances and energies, per Co or Mn atom, are from rougher runs with fewer k-points, on the structure relaxed from parallel spins. With the two compared states relaxed and with the full k-points, this state lies 83 meV per Co or Mn atom below the state whose large Co and Mn spins are parallel. The list leaves out further states, from −18.4 up."]}}